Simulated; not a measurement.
{"formula": "Co3RhIr4", "space_group": "Pmma", "property": "magnetic ground state among collinear orders", "method": {"name": "r²SCAN", "program": "dft", "known_error": "On metals of V to Ni other than oxides and halides in our tests, it told rightly whether a magnet has a net moment or is an antiferromagnet in 82 of 96, made strong magnets' net moments 14% too large on average, and gave moments to 13 of 22 that have no magnetic order. Its competing phases and elements may have used any of our builds. Put on one zero, their energies agreed within 0.13 meV per atom in nine of ten, but about one magnetic run in fifty ended in another state."}, "notes": ["The moments are spins alone, and a site's is that within a sphere whose radius is about 0.4 of its atom's shortest bond.", "A label such as Co1 counts that element's sites, in the structure's order.", "The values with spin–orbit coupling rest on a further run, with no atom moved and the spins started along c. All the others leave it out.", "r²SCAN puts the magnetic metals Cr, Fe and Co too low in energy beside many of their compounds, so one that has been made can seem unstable, most of all where that element is among its competing phases.", "Plain r²SCAN's moments in the antiferromagnetic metals that we tested were about right where the measured ones are large, but 1 to 2 μB too high where those are about 2 μB or less. Plain r²SCAN also gives moments, small or large, to many metals that have no magnetic order."], "caution": "Some of these results are doubtful; see the notes after them.", "structure": {"cell": {"a": 8.565, "b": 5.392, "c": 4.532}, "sites": [["Co", "2a", 0, 0, 0], ["Co", "2e", 0.25, 0, 0.3382], ["Co", "2f", 0.25, 0.5, 0.3413], ["Rh", "2b", 0, 0.5, 0], ["Ir", "4h", 0, 0.2492, 0.5], ["Ir", "4k", 0.25, 0.2417, 0.847]], "relaxed_in": "r²SCAN", "starting_structure": "a calculated one from the Alexandria database"}, "values": {"magnetic_order": "antiferromagnetic", "kind_of_order_is_decided_in_this_method": false, "net_moment_μB_per_formula_unit": 0.0, "site_moments_μB": {"Co1": [1.95, -1.95], "Co2": [1.99, -1.99], "Co3": [2.19, -2.19], "Rh": [0.25, -0.25], "Ir2": [0.14, -0.14]}, "with_spin_orbit": {"sizes_of_spin_moments_μB": {"Co": {"from": 1.92, "to": 2.17}, "Rh": 0.25}}, "without_it_on_the_same_k_points": {"sizes_of_spin_moments_μB": {"Co": {"from": 1.94, "to": 2.2}, "Rh": 0.25}}, "list_of_orders": [{"order": "parallel spins", "energy_meV_per_magnetic_atom": 0}, {"order": "the ground state's order (spins opposed in none of the Co1–Co2 pairs at 2.62 Å, none of the Co2–Co3 pairs at 2.69 Å and all of the Co1–Co2 pairs at 3.73 Å)", "energy_meV_per_magnetic_atom": 0.2}, {"order": "spins opposed in none of the Co1–Co2 pairs at 2.62 Å, half of the Co2–Co3 pairs at 2.69 Å and none of the Co1–Co2 pairs at 3.73 Å", "energy_meV_per_magnetic_atom": 3.3}, {"order": "spins opposed in all of the Co1–Co2 pairs at 2.62 Å, none of the Co2–Co3 pairs at 2.69 Å and none of the Co1–Co2 pairs at 3.73 Å", "energy_meV_per_magnetic_atom": 18.0}]}, "ground_state": {"method": "r²SCAN", "program": "dft", "energy_above_hull_meV_per_atom": 63}, "notes_on_the_results": {"notes": ["By their coarse meshes of k-points, the list's energies can be several meV off.", "The magnetic order is undecided, since the lowest states are too close to rank with confidence. One of them has a net moment of 5.9 μB per formula unit, and the values are for another. Spins are parallel out to 2.70 Å, and opposed in all of the Co1–Co2 pairs at 3.69 Å and in none of the Co1–Co3 pairs at 3.77 Å. The spins form (001) layers 1.5 Å apart, three up and three down.", "This is the lowest state found from 37 collinear starts. The list's distances and energies, per Co, are from rougher runs with fewer k-points, on the structure relaxed from parallel spins. With the two compared states relaxed and with the full k-points, this state lies 4.8 meV per Co below parallel spins. The list leaves out further states, from +3.9 up."]}}